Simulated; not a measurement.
{"material": "A free film of wurtzite (P6₃mc) GaN with (10-10) faces, 6 layers of cations thick, in a 2×1 cell, at its crystal's own lattice, bare, doped with 1 × (1 Sc for Ga) in the cell", "series": ["A free film of wurtzite (P6₃mc) GaN with (10-10) faces, 6 layers of cations thick, in a 2×1 cell, at its crystal's own lattice, bare, doped with 1 × (a dopant's neutral group) in the cell. What changes is the dopant."], "method": "Plane-wave PAW DFT in VASP 6.6.1, with static nuclei and a 600 eV cutoff, on a neutral periodic film of Ga23ScN24 with 14 Å of vacuum and a dipole correction. It was cut from the crystal's r²SCAN+rVV10 structure (indexed on a cell of 3.185, 3.185 and 5.188 Å at 90.0°, 90.0° and 120.0°), with a face of 6.369 × 5.188 Å at 90.0°. Energies are on a 3×2 k-mesh that is shifted off Γ. Levels are on a 3×4 one with Γ, which can miss a band's edge, and so are HSE06's energies, as differences from r²SCAN+rVV10's. One-shot HSE06 is HSE06's energy and levels on r²SCAN+rVV10's orbitals, without self-consistency. There is no vibrational energy, substrate or electrode. The cell has 24 cation sites, 4 in each layer, so the dopants aren't dilute. At each depth the learned potential PET-MAD, with an electrostatic term of ours, searched their sites and surroundings, from the undoped film's r²SCAN+rVV10 structure. The dopants stay in the named layers of cations, or for an anion beside them, and anything that only balances their charge may lie about a layer further. The middle is only 2 layers under a face's, so it isn't the bulk. It is both central layers, which dopants may share, so the sign of the vacuum's step there can depend on which the search took. r²SCAN+rVV10 relaxed the lowest few, with every atom free and steps from PET-MAD, and the other functionals' values are single points on the lowest that keeps the phase, or failing that the lowest. For the solution energy the undoped film takes up 1 cation of rock-salt ScN and gives off 1 cation of wurtzite GaN. By our own mark, a doped film keeps its phase if the bonds of the half of its cations that lie furthest from the dopants are, as vectors, within 0.16 Å of the undoped film's on average.", "known_errors": ["r²SCAN+rVV10's segregation energies, against 4 estimated from annealed surfaces (Y in ZrO2 and Al2O3, Ca in MgO and Mg in Al2O3): 143% off on average (our mark is 50%), and 3 are too large in size; 4 of 4 have the right sign. This missed our marks. Their trends across dopants, and the solution energies, are unchecked.", "The crystals' ionisation energies in HSE06, one-shot or self-consistent, against 9 from photoemission on oxides and GaN: 7% off on average (our mark is 10%), and 3 are too large in size; the changes between them are 71% off (mark 50%), and 24 of 27 go the right way. This missed our marks.", "A search with twice the effort, from another seed, found a lower form, by over 0.05 eV a cell, in 3 of 35 of the dopants' depths that keep their phase. The largest gain was 1.05 eV a cell, or 70% of their mean solution energy.", "In PBEsol, Quantum ESPRESSO's energies for each area differ from VASP's by 1.1% on average, in 82 of our bare films.", "On average over the 22 of our bare GaN films that had both, one-shot HSE06 differs from self-consistent HSE06 by 0.2% in the energy for each area, +0.15 eV (+2.4%) in the ionisation energy and -0.00 eV (-0.1%) in the gap.", "A dopant's own empty level may be further off. One-shot gaps are wider than self-consistent ones by 10% in TiO2, 32% in CeO2, and within 5% of them in our other compounds that had both.", "A doped film often has several nearly tied forms, and which is lowest can change the vacuum's step by 1 eV, or as much as its whole size."], "thickness_at_the_crystal's_density_nm": 1.65, "segregation_energy_eV_per_Sc": {"about": "The film's energy with the dopants there, over that with them in its middle.", "in the top layer": {"r²SCAN+rVV10": -0.416, "r²SCAN": -0.384, "PBEsol": -0.334, "LDA": -0.325, "one-shot HSE06": -0.302, "methods_agree_on_the_sign": "yes"}, "in the second layer": {"r²SCAN+rVV10": -0.038, "r²SCAN": -0.035, "PBEsol": -0.031, "LDA": -0.043, "one-shot HSE06": -0.028, "methods_agree_on_the_sign": "too close to tell"}}, "about_the_edges": "Against the vacuum beside each face. The film's own edges are its last filled and first empty levels, wherever in the film they lie.", "the_undoped_film's_own_edges_eV": {"r²SCAN+rVV10": {"top": {"ionisation_energy": 5.92, "electron_affinity": 3.95}, "bottom": {"ionisation_energy": 5.92, "electron_affinity": 3.95}, "gap": 1.97}, "one-shot HSE06": {"top": {"ionisation_energy": 6.5, "electron_affinity": 3.63}, "bottom": {"ionisation_energy": 6.5, "electron_affinity": 3.63}, "gap": 2.87}}, "about_the_sites": "Coordinations are Hoppe's effective ones, with their weighted bond lengths, and charges are Bader's.", "with_the_dopants": {"in the top layer": {"search": "PET-MAD relaxed 176 starts, of which 0 left the phase, and r²SCAN+rVV10 relaxed 1. Of PET-MAD's starts, 2 came from the forms that like dopants or hosts take.", "r²SCAN+rVV10_change_in_the_bonds_far_from_them_A": 0.0, "that_change_in_each_layer_from_the_top_A": [0.15, 0.02, 0.01, 0.0, 0.0, 0.0], "solution_energy_eV_per_Sc": {"r²SCAN+rVV10": 0.66, "r²SCAN": 0.634, "PBEsol": 0.744, "LDA": 0.79, "one-shot HSE06": 0.703, "methods_agree_on_the_sign": "yes"}, "change_from_the_undoped_film_in_the_top's_vacuum_over_the_bottom's_eV": {"r²SCAN+rVV10": -1.72, "r²SCAN": -1.73, "PBEsol": -1.65, "LDA": -1.64}, "the_film's_own_edges_eV": {"r²SCAN+rVV10": {"top": {"ionisation_energy": 4.21, "electron_affinity": 2.3}, "bottom": {"ionisation_energy": 5.93, "electron_affinity": 4.02}, "gap": 1.91}, "one-shot HSE06": {"top": {"ionisation_energy": 4.79, "electron_affinity": 2.02}, "bottom": {"ionisation_energy": 6.51, "electron_affinity": 3.74}, "gap": 2.77}}, "r²SCAN+rVV10_sites": [{"what": "Sc", "depth_under_the_top_layer_A": -0.67, "coordination": 3.0, "bond_A": 2.019, "bader_charge_e": 1.86}]}, "in the second layer": {"search": "PET-MAD relaxed 176 starts, of which 0 left the phase, and r²SCAN+rVV10 relaxed 2. Of PET-MAD's starts, 2 came from the forms that like dopants or hosts take. The others ended +0.07 eV from this one.", "r²SCAN+rVV10_change_in_the_bonds_far_from_them_A": 0.0, "that_change_in_each_layer_from_the_top_A": [0.09, 0.08, 0.02, 0.01, 0.0, 0.0], "solution_energy_eV_per_Sc": {"r²SCAN+rVV10": 1.039, "r²SCAN": 0.982, "PBEsol": 1.047, "LDA": 1.072, "one-shot HSE06": 0.977, "methods_agree_on_the_sign": "yes"}, "change_from_the_undoped_film_in_the_top's_vacuum_over_the_bottom's_eV": {"r²SCAN+rVV10": -0.22, "r²SCAN": -0.22, "PBEsol": -0.2, "LDA": -0.2}, "the_film's_own_edges_eV": {"r²SCAN+rVV10": {"top": {"ionisation_energy": 5.72, "electron_affinity": 3.71}, "bottom": {"ionisation_energy": 5.94, "electron_affinity": 3.93}, "gap": 2.0}, "one-shot HSE06": {"top": {"ionisation_energy": 6.3, "electron_affinity": 3.4}, "bottom": {"ionisation_energy": 6.52, "electron_affinity": 3.62}, "gap": 2.9}}, "r²SCAN+rVV10_sites": [{"what": "Sc", "depth_under_the_top_layer_A": 2.25, "coordination": 3.9, "bond_A": 2.077, "bader_charge_e": 1.89}]}, "in the middle": {"search": "PET-MAD relaxed 177 starts, of which 0 left the phase, and r²SCAN+rVV10 relaxed 1. Of PET-MAD's starts, 3 came from the forms that like dopants or hosts take.", "r²SCAN+rVV10_change_in_the_bonds_far_from_them_A": 0.01, "that_change_in_each_layer_from_the_top_A": [0.02, 0.05, 0.08, 0.02, 0.01, 0.01], "solution_energy_eV_per_Sc": {"r²SCAN+rVV10": 1.076, "r²SCAN": 1.017, "PBEsol": 1.078, "LDA": 1.115, "one-shot HSE06": 1.005, "methods_agree_on_the_sign": "yes"}, "change_from_the_undoped_film_in_the_top's_vacuum_over_the_bottom's_eV": {"r²SCAN+rVV10": -0.08, "r²SCAN": -0.08, "PBEsol": -0.07, "LDA": -0.07}, "the_film's_own_edges_eV": {"r²SCAN+rVV10": {"top": {"ionisation_energy": 5.87, "electron_affinity": 3.85}, "bottom": {"ionisation_energy": 5.95, "electron_affinity": 3.93}, "gap": 2.02}, "one-shot HSE06": {"top": {"ionisation_energy": 6.46, "electron_affinity": 3.54}, "bottom": {"ionisation_energy": 6.54, "electron_affinity": 3.62}, "gap": 2.92}}, "r²SCAN+rVV10_sites": [{"what": "Sc", "depth_under_the_top_layer_A": 5.01, "coordination": 4.0, "bond_A": 2.066, "bader_charge_e": 1.9}]}}, "r²SCAN+rVV10_structure_with_the_dopants_in_the_top_layer": {"cell_A": [[6.369, 0.0, 0.0], [0.0, 5.188, 0.0], [0.0, 0.0, 28.9]], "fractional_positions": {"Sc": "0.5003 0.4968 0.7576", "N": "0.5002 0.8743 0.7515; 0.0002 0.8736 0.7502; 0.2510 0.3711 0.7187; 0.7497 0.3711 0.7186; 0.2510 0.8761 0.6553; 0.7498 0.8761 0.6552; 0.0005 0.3761 0.6234; 0.5005 0.3738 0.6229; 0.0007 0.8764 0.5599; 0.5007 0.8757 0.5596; 0.7510 0.3759 0.5279; 0.2504 0.3758 0.5279; 0.7511 0.8756 0.4644; 0.2509 0.8756 0.4644; 0.5010 0.3758 0.4326; 0.0010 0.3757 0.4326; 0.5013 0.8741 0.3691; 0.0013 0.8741 0.3691; 0.7512 0.3762 0.3371; 0.2513 0.3762 0.3371; 0.7514 0.8698 0.2732; 0.2515 0.8698 0.2732; 0.0014 0.3748 0.2425; 0.5014 0.3749 0.2424", "Ga": "0.0003 0.5282 0.7383; 0.2517 0.9919 0.7211; 0.7487 0.9919 0.7211; 0.2531 0.5010 0.6540; 0.7478 0.5010 0.6540; 0.0004 0.9985 0.6240; 0.5004 0.9966 0.6236; 0.0006 0.5000 0.5597; 0.5006 0.4996 0.5593; 0.7510 0.9993 0.5281; 0.2504 0.9993 0.5281; 0.7511 0.4988 0.4642; 0.2509 0.4988 0.4642; 0.5010 0.9997 0.4329; 0.0010 0.9997 0.4329; 0.5013 0.4961 0.3684; 0.0012 0.4961 0.3684; 0.7513 0.0020 0.3388; 0.2514 0.0020 0.3388; 0.7514 0.4938 0.2703; 0.2514 0.4938 0.2703; 0.0014 0.0285 0.2512; 0.5014 0.0286 0.2511"}}, "run_times": ["a crystal's r²SCAN+rVV10 relaxation in VASP, with steps from PET-MAD, 2 runs (2 to 4 atoms): 391 to 398 s each on 8 vCPUs (AMD EPYC).", "a search of the faces with the learned potential PET-MAD, 4 runs (24 to 48 atoms): 117 to 303 s each on 16 vCPUs (AMD EPYC, Intel Xeon).", "a film's r²SCAN+rVV10 relaxation in VASP, with steps from PET-MAD, 7 runs (24 to 48 atoms): 318 to 1,323 s each on 16 vCPUs (AMD EPYC, Intel Xeon).", "a search of the dopants' sites with the learned potential PET-MAD, 6 runs (48 atoms): 47 to 74 s each on 32 vCPUs (AMD EPYC, Intel Xeon).", "a search of the dopants' sites with the learned potential PET-MAD, 3 runs (48 atoms): 41 to 50 s each on 8 vCPUs (AMD EPYC).", "a film's single points in VASP, in r²SCAN+rVV10, r²SCAN, PBEsol and the LDA, with Bader's charges by critic2, 4 runs (48 atoms): 1,411 to 2,018 s each on 16 vCPUs (AMD EPYC, Intel Xeon).", "a film's one-shot HSE06 single point in VASP, after one in r²SCAN+rVV10, 4 runs (48 atoms): 2,142 to 2,917 s each on 16 vCPUs (AMD EPYC, Intel Xeon).", "a crystal's single points in VASP, in r²SCAN+rVV10, r²SCAN, PBEsol and the LDA, with Bader's charges by critic2, 3 runs (2 to 8 atoms): 254 to 353 s each on 8 vCPUs (AMD EPYC).", "a crystal's one-shot HSE06 single point in VASP, after one in r²SCAN+rVV10 (8 atoms): 245 s on 16 vCPUs (Intel Xeon).", "a crystal's one-shot HSE06 single point in VASP, after one in r²SCAN+rVV10, 2 runs (2 to 4 atoms): 175 to 320 s each on 8 vCPUs (AMD EPYC, Intel Xeon)."]}